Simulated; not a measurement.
{"material": "amorphous SiO₂/largely crystalline HfO₂ with an oxide layer of 50% Gd and 50% Tm", "family": "dipole layers between amorphous silica and largely crystalline hafnia", "design": {"dopant": "Tm", "codopant": "Gd", "share": 50}, "added_cations_1e14_per_cm2": {"Gd": 3.63, "Tm": 3.63}, "method": "Learned potentials made this structure. NEP89 quenched the two films, and PET-MAD relaxed them, and then, with every mass set to 25 u, melted the middle of the stack at 5000 K, held it at 3200 K for 4.5 ps, cooled it to 1400 K in 9 ps and then to 100 K, and relaxed it. r²SCAN in VASP at 420 eV (PAW, Γ point, dipole correction) then relaxed it for up to 12 steps, towards 0.12 eV/Å. Atoms tagged 0 stayed where the potentials put them, and those tagged 2 moved as one body. A threshold shift is the vacuum step of a blank, which is the same stack with a layer of HfO₂, less this stack's. The learned potential is poor for open 4f shells, so it melted Y in place of Gd, and only the DFT relaxation tells the two apart. There Gd is trivalent, with its 4f electrons held in the core, so their levels are left out of the gap. The learned potential is poor for open 4f shells, so it melted Lu in place of Tm, and only the DFT relaxation tells the two apart. There Tm is trivalent, with its 4f electrons held in the core, so their levels are left out of the gap. Our DFT code has no PAW file of Eu, Gd or Yb with 4f in the core, so VASP calculated these cells. The undoped ones are our DFT code's.", "check_against_measurements": "This method missed its check: for six elements, differences between mean shifts were 0.32 V off, where 0.25 was allowed and predicting no change gives 0.44. That supports a large change's direction, and not its size. The other quantities are unchecked. Measured with Gd alone, in other stacks: about −0.35 V from a cap of unknown dose, though +0.11 V without the gate's silicon overlayer (Caraveo-Frescas et al., Applied Physics Letters, 2012). No measured shift was compared for Tm.", "limits": "There is no silicon channel, gate metal or fixed charge, and the layer was put at the interface by hand. The potentials have no explicit long-range electrostatics. PET-MAD's energies favour large dipoles more than r²SCAN's do, so it probably exaggerates differences between layers. The slab's free faces can set its gap. The melt's height is fixed by an assumed volume for each oxide, which the added thickness mostly repeats.", "note": "This is one small glass. Its step scatters from glass to glass by 0.6 to 1.2 V, depending on the layer, so only the mean of many is a prediction. A state's shares are of its weight inside VASP's PAW spheres, and another division would give other shares.", "caution": "Some of these results are doubtful; see the notes after them.", "zero_of_the_shifts": "The blank only adds HfO₂ to HfO₂, which should shift nothing, yet its vacuum step lies 0.26 ± 0.05 V from that of the stack with no layer, for an unknown cause. So the zero of these shifts is unsure by about that much, and those from the blank were mostly more negative than the measured ones.", "threshold_shift_of_all_cells_V": {"mean": -0.281, "standard_error": 0.082, "cells": 128, "mean_from_the_stack_with_no_layer": -0.016}, "r2SCAN": {"vacuum_step_hafnia_less_silica_eV": -2.303, "slab_gap_eV": 3.757, "highest_filled_state_shares": {"O": 0.95, "Si": 0.0, "Hf": 0.02, "Gd": 0.01, "Tm": 0.01}, "lowest_empty_state_shares": {"O": 0.21, "Si": 0.0, "Hf": 0.76, "Gd": 0.02, "Tm": 0.01}, "threshold_shift_V": 0.658, "largest_force_left_eV_per_angstrom": 0.117, "dopants": {"Gd": {"effective_coordination_number": 6.06, "oxygen_bond_angstrom": 2.316, "share_of_its_oxygens_on_Si": 0.24, "share_of_its_oxygens_on_Hf": 0.76}, "Tm": {"effective_coordination_number": 4.91, "oxygen_bond_angstrom": 2.194, "share_of_its_oxygens_on_Si": 0.5, "share_of_its_oxygens_on_Hf": 0.56}}, "Si_O_Si_bridges": 43, "oxygens_on_one_Si": 11, "O_O_bonds": 0}, "structure_from_the_learned_potentials": {"cell_angstrom": [10.5, 10.5, 29.0], "elements": "O Si Si O O Si Si O O Si O O Si O O O O O Si O O O O O O O O O Si O O Si O O O Si Si O O O Si O O O Si O O Si O O Si Si Si O Si O O O O Si O O Si Si Si O Si Si O O O O O O Hf O Hf Hf O O O O Hf Hf O Hf O O O O O O Hf Hf O O Hf Hf O O Hf O O Hf Hf O O O O Hf Hf O O Hf O O Hf O O O O O Hf O O Hf O Hf O Hf O O O O Hf O O O Hf O O O O Hf O Gd O O Tm O Tm O O Tm O O O O O Gd Gd Gd Tm O", "tags": "01110100000101101000111101010101000000001111011110100011100101011101100111221122212122111222121122112212222111121121112212121211122222121122112111111111111111111111", "positions_angstrom": [[0.079, 10.281, 7.677], [9.097, 2.081, 10.957], [5.871, 5.96, 10.068], [0.896, 3.509, 9.767], [1.404, 2.57, 7.473], [6.995, 3.404, 9.082], [5.028, 10.358, 7.041], [2.867, 2.865, 5.363], [10.083, 4.404, 7.696], [9.795, 4.608, 6.085], [2.537, 8.238, 8.445], [8.376, 3.03, 9.847], [1.362, 2.436, 5.851], [8.468, 7.736, 11.359], [6.672, 9.647, 10.853], [9.0, 10.304, 5.518], [6.462, 7.442, 9.616], [5.268, 10.115, 8.62], [1.043, 3.939, 8.273], [8.203, 4.44, 5.734], [8.608, 9.149, 9.139], [2.77, 6.733, 12.126], [3.213, 2.755, 10.45], [0.852, 9.067, 10.203], [4.459, 1.349, 6.737], [10.233, 10.067, 12.478], [0.972, 0.906, 5.461], [4.731, 0.661, 11.105], [0.024, 10.211, 6.039], [1.638, 1.081, 11.247], [4.045, 9.175, 6.508], [4.676, 2.304, 10.879], [6.815, 3.069, 7.517], [0.403, 8.743, 5.518], [2.076, 5.134, 7.878], [9.358, 0.05, 8.729], [3.682, 5.298, 8.1], [0.218, 3.483, 5.324], [10.279, 6.094, 5.635], [7.656, 1.917, 5.398], [3.418, 8.227, 12.19], [2.226, 9.368, 12.438], [10.39, 2.719, 11.777], [1.911, 4.192, 11.97], [0.621, 7.326, 6.258], [4.314, 5.559, 9.596], [5.244, 2.802, 12.305], [5.17, 9.844, 10.238], [4.199, 8.646, 10.811], [2.228, 7.192, 6.047], [1.506, 5.807, 11.656], [4.264, 2.882, 6.209], [7.805, 0.562, 6.263], [8.265, 0.832, 7.808], [1.029, 10.084, 11.504], [5.756, 2.607, 9.739], [6.852, 4.992, 9.218], [6.435, 10.212, 6.259], [4.238, 3.925, 7.466], [2.823, 4.071, 15.592], [4.31, 6.599, 7.346], [1.154, 6.454, 10.168], [3.308, 7.849, 7.056], [1.625, 2.758, 11.002], [1.136, 7.791, 9.176], [9.753, 0.883, 10.034], [7.058, 3.302, 5.946], [7.623, 8.437, 10.224], [6.006, 5.694, 11.642], [5.545, 3.432, 5.329], [0.199, 7.421, 7.843], [8.057, 1.613, 12.05], [1.923, 7.718, 18.687], [1.575, 3.989, 20.025], [4.27, 3.972, 22.15], [0.388, 3.975, 23.624], [9.726, 9.263, 18.769], [7.86, 6.879, 15.956], [5.686, 5.727, 21.667], [3.156, 5.722, 21.862], [2.83, 0.471, 23.672], [6.722, 2.902, 14.632], [6.934, 2.221, 23.25], [5.113, 5.744, 19.601], [8.407, 5.722, 21.862], [6.935, 9.221, 23.25], [3.206, 0.422, 16.54], [9.274, 4.539, 14.89], [1.913, 5.377, 15.609], [8.079, 7.47, 23.674], [5.639, 3.975, 23.622], [5.683, 2.225, 21.665], [3.056, 3.384, 18.93], [1.685, 9.22, 23.252], [9.696, 2.57, 17.56], [7.756, 5.018, 17.015], [1.685, 5.721, 23.253], [4.272, 7.472, 22.151], [1.107, 10.15, 14.914], [9.744, 0.532, 19.909], [1.685, 2.221, 23.25], [0.389, 0.475, 23.623], [0.965, 9.929, 17.975], [9.522, 3.972, 22.15], [9.521, 7.474, 22.15], [0.388, 7.476, 23.626], [0.434, 2.226, 21.667], [9.347, 3.971, 20.052], [6.712, 6.83, 19.098], [3.119, 9.768, 14.725], [1.472, 6.056, 19.739], [3.157, 9.221, 21.862], [4.684, 9.83, 18.838], [7.343, 10.183, 16.604], [8.08, 0.471, 23.673], [3.285, 5.476, 18.755], [9.612, 10.12, 14.353], [9.735, 7.54, 19.983], [2.83, 7.469, 23.675], [3.156, 2.224, 21.861], [0.426, 5.543, 18.224], [8.406, 9.223, 21.862], [2.903, 9.404, 17.913], [2.831, 3.971, 23.676], [4.612, 0.615, 14.351], [9.52, 0.473, 22.149], [6.625, 8.298, 16.464], [8.35, 3.161, 15.975], [9.305, 10.173, 16.67], [4.27, 0.473, 22.149], [5.638, 0.476, 23.623], [0.436, 5.726, 21.668], [8.407, 2.223, 21.86], [5.638, 7.475, 23.626], [6.095, 8.777, 19.618], [0.435, 9.225, 21.666], [6.684, 1.55, 16.862], [7.662, 9.6, 18.716], [6.935, 5.721, 23.252], [5.685, 9.225, 21.667], [4.419, 7.498, 20.107], [1.743, 1.895, 18.567], [8.081, 3.971, 23.675], [10.466, 2.407, 19.46], [3.534, 3.461, 16.983], [0.302, 3.638, 13.757], [4.169, 4.095, 14.705], [9.206, 7.973, 14.63], [5.773, 4.595, 13.429], [2.898, 8.353, 16.226], [6.386, 1.013, 13.063], [9.358, 7.476, 17.344], [0.21, 5.827, 12.64], [4.926, 2.11, 15.784], [7.581, 10.386, 14.563], [1.862, 2.823, 15.128], [9.696, 1.79, 14.889], [7.13, 6.098, 14.263], [4.692, 3.799, 20.026], [8.796, 5.755, 18.875], [1.019, 7.012, 16.673], [0.845, 1.247, 16.515], [8.791, 6.649, 13.002], [4.182, 8.426, 13.584]]}, "structure_after_r2SCAN": {"cell_angstrom": [10.5, 10.5, 29.0], "elements": "O Si Si O O Si Si O O Si O O Si O O O O O Si O O O O O O O O O Si O O Si O O O Si Si O O O Si O O O Si O O Si O O Si Si Si O Si O O O O Si O O Si Si Si O Si Si O O O O O O Hf O Hf Hf O O O O Hf Hf O Hf O O O O O O Hf Hf O O Hf Hf O O Hf O O Hf Hf O O O O Hf Hf O O Hf O O Hf O O O O O Hf O O Hf O Hf O Hf O O O O Hf O O O Hf O O O O Hf O Gd O O Tm O Tm O O Tm O O O O O Gd Gd Gd Tm O", "tags": "01110100000101101000111101010101000000001111011110100011100101011101100111221122212122111222121122112212222111121121112212121211122222121122112111111111111111111111", "positions_angstrom": [[0.079, 10.281, 7.677], [9.049, 2.106, 10.947], [5.879, 6.021, 9.999], [0.816, 3.528, 9.756], [1.404, 2.57, 7.473], [6.972, 3.473, 9.058], [5.028, 10.358, 7.041], [2.867, 2.865, 5.363], [10.083, 4.404, 7.696], [9.795, 4.608, 6.085], [2.537, 8.238, 8.445], [8.318, 3.074, 9.868], [1.362, 2.436, 5.851], [8.428, 7.747, 11.322], [6.642, 9.685, 10.854], [9.0, 10.304, 5.518], [6.412, 7.518, 9.559], [5.268, 10.115, 8.62], [1.043, 3.939, 8.273], [8.203, 4.44, 5.734], [8.596, 9.166, 9.135], [2.786, 6.815, 12.142], [3.129, 2.816, 10.411], [0.808, 9.135, 10.154], [4.459, 1.349, 6.737], [10.108, 10.125, 12.404], [0.972, 0.906, 5.461], [4.741, 0.774, 11.056], [0.024, 10.211, 6.039], [1.58, 1.138, 11.256], [4.045, 9.175, 6.508], [4.608, 2.42, 10.825], [6.815, 3.069, 7.517], [0.403, 8.743, 5.518], [2.076, 5.134, 7.878], [9.358, 0.05, 8.729], [3.682, 5.298, 8.1], [0.218, 3.483, 5.324], [10.279, 6.094, 5.635], [7.656, 1.917, 5.398], [3.36, 8.342, 12.194], [2.102, 9.422, 12.424], [10.335, 2.766, 11.759], [1.839, 4.288, 11.931], [0.621, 7.326, 6.258], [4.315, 5.58, 9.596], [5.139, 2.955, 12.249], [5.149, 9.911, 10.23], [4.137, 8.765, 10.821], [2.228, 7.192, 6.047], [1.497, 5.92, 11.657], [4.264, 2.882, 6.209], [7.805, 0.562, 6.263], [8.265, 0.832, 7.808], [0.926, 10.148, 11.46], [5.692, 2.738, 9.703], [6.856, 5.07, 9.124], [6.435, 10.212, 6.259], [4.238, 3.925, 7.466], [2.63, 4.293, 15.478], [4.31, 6.599, 7.346], [1.168, 6.524, 10.166], [3.308, 7.849, 7.056], [1.553, 2.812, 10.995], [1.123, 7.836, 9.159], [9.724, 0.917, 10.026], [7.058, 3.302, 5.946], [7.586, 8.475, 10.204], [6.084, 5.772, 11.569], [5.545, 3.432, 5.329], [0.199, 7.421, 7.843], [8.017, 1.625, 12.052], [1.674, 7.942, 18.459], [1.274, 4.279, 19.834], [4.042, 4.249, 21.961], [0.16, 4.252, 23.435], [9.524, 9.512, 18.613], [7.573, 7.214, 15.882], [5.457, 6.004, 21.478], [2.928, 5.999, 21.673], [2.602, 0.748, 23.483], [6.528, 3.108, 14.549], [6.705, 2.498, 23.061], [4.827, 6.032, 19.42], [8.179, 5.999, 21.673], [6.706, 9.498, 23.061], [3.008, 0.626, 16.408], [8.978, 4.766, 14.566], [1.621, 5.527, 15.42], [7.851, 7.747, 23.485], [5.411, 4.252, 23.433], [5.454, 2.502, 21.476], [2.787, 3.658, 18.823], [1.457, 9.496, 23.063], [9.466, 2.865, 17.412], [7.578, 5.304, 16.803], [1.456, 5.998, 23.064], [4.043, 7.749, 21.962], [0.899, 10.361, 14.787], [9.514, 0.804, 19.75], [1.456, 2.498, 23.061], [0.16, 0.752, 23.434], [0.774, 10.18, 17.879], [9.293, 4.249, 21.961], [9.292, 7.75, 21.961], [0.16, 7.753, 23.437], [0.206, 2.503, 21.478], [9.107, 4.219, 19.907], [6.431, 7.092, 18.903], [2.93, 9.99, 14.595], [1.158, 6.336, 19.508], [2.929, 9.498, 21.673], [4.449, 10.098, 18.668], [7.169, 10.466, 16.537], [7.852, 0.748, 23.484], [3.006, 5.736, 18.615], [9.432, 10.311, 14.241], [9.571, 7.775, 19.826], [2.601, 7.746, 23.486], [2.928, 2.501, 21.672], [0.144, 5.812, 17.983], [8.178, 9.5, 21.673], [2.672, 9.607, 17.752], [2.602, 4.248, 23.487], [4.406, 0.84, 14.229], [9.292, 0.75, 21.96], [6.345, 8.631, 16.432], [8.152, 3.422, 15.782], [9.134, 10.433, 16.571], [4.041, 0.75, 21.96], [5.41, 0.753, 23.434], [0.207, 6.003, 21.479], [8.178, 2.5, 21.671], [5.41, 7.752, 23.436], [5.855, 9.048, 19.42], [0.206, 9.502, 21.477], [6.473, 1.791, 16.759], [7.46, 9.874, 18.619], [6.707, 5.998, 23.063], [5.457, 9.502, 21.478], [4.176, 7.789, 19.928], [1.517, 2.154, 18.461], [7.852, 4.248, 23.486], [10.225, 2.667, 19.294], [3.304, 3.729, 16.897], [0.193, 3.834, 13.675], [4.0, 4.346, 14.636], [9.086, 8.147, 14.599], [5.638, 4.79, 13.374], [2.641, 8.577, 16.058], [6.24, 1.145, 12.992], [9.062, 7.807, 17.266], [0.211, 6.021, 12.647], [4.68, 2.311, 15.694], [7.413, 10.551, 14.508], [1.768, 2.975, 15.009], [9.48, 2.039, 14.794], [6.875, 6.425, 14.221], [4.435, 4.097, 19.878], [8.511, 5.992, 18.74], [0.706, 7.29, 16.379], [0.635, 1.475, 16.404], [8.683, 6.685, 13.013], [4.095, 8.632, 13.584]]}, "notes_on_the_results": {"known_limit": "Where our DFT code holds a lanthanide's 4f shell in the core, it uses pslibrary's PAW files with an added f projector. That projector was set by agreement with VASP, so a repeat in VASP isn't wholly independent. "}, "run_times": ["melt and quench of 2 cells with the learned potential PET-MAD, 64 runs (164 atoms): 3,252 to 5,712 s each on 4 vCPUs (AMD EPYC, Intel Xeon).", "r²SCAN relaxation in VASP, 128 runs (164 atoms): 1,380 to 11,804 s each on 16 vCPUs (AMD EPYC, Intel Xeon).", "HSE06 single point in VASP, 4 runs (164 atoms): 1,364 to 2,276 s each on 16 vCPUs (AMD EPYC)."]}